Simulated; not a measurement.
{"material": "amorphous Al₆₃La₃₂Si₅ oxide", "family": "amorphous high-κ oxides", "design": {"base": "Al", "second": "La", "second_percent": 32, "third": "Si", "third_percent": 5, "fourth": null, "fourth_percent": 0, "nitrogen": 0}, "nominal_atomic_percent": {"Al": 24.95, "La": 12.67, "O": 60.4, "Si": 1.98}, "method": "One cell of this glass, which learned potentials quenched from the melt and DFT then relaxed. One cell's values scatter about the glass's. Springs kept the hot anions from pairing. So fast a quench leaves more disorder than a real glass has, and the composition may really crystallise or unmix. VASP then calculated the cells in r²SCAN+rVV10 at one k-point, without spin. A cell counts as relaxed if no force is over 0.15 eV/Å. A learned potential proposes how the ions follow a strain or a field, and directions in which it slides are pinned. That can leave one cell's modulus a fifth too high. The moduli are Voigt's averages, an upper bound. Neighbours are counted within 1.32 times the cation's usual distance to its three nearest anions, and their means are over the cations. The mean bond length averages each kind of bond's median. The formation energy is from the elements' crystals and molecules, whose runs had their own cutoff and k-meshes, with no correction. The electrons' responses are plain r²SCAN's. The spectrum is of independent electrons on a finer mesh, with the empty bands raised by HSE06's shift. Tauc's line is fitted where α is 30,000 to 200,000 per cm, and no gap is given where it ends well below the cells' lowest transitions. The index is at 633 nm, from ε∞ in a finite field, with that spectrum's dispersion.", "check_against_measurements": {"summary": "Against measurements on dense films and bulk glasses of oxides and oxynitrides, this method's mean error, and its root-mean-square error in a change, were: density 1% low and 5% (45 cases); Young's modulus 18% low and 21% (29 cases); index 1% high and 3% (34 cases); dielectric constant κ 3% low and 37% (76 cases); Tauc gap 13% low and 23% (31 cases, and 1 with no value). Over amorphous materials of all sorts, they were 1% high and 2% for 50 bond lengths, and 1% high and 13% for 53 coordination numbers. No formation energy or thermal conductivity was compared.", "properties": {"density": {"bar": "met", "least_change_taken_as_resolved": "12%"}, "Young's modulus": {"bar": "missed, with an error in a change of 21% (23% among films), against a bar of 11% and 64% for predicting no change", "least_change_taken_as_resolved": "26%"}, "refractive index": {"bar": "missed, with an error in a change of 4.1% among films, against a bar of 3.5% and 19% for predicting no change", "least_change_taken_as_resolved": "7%"}, "dielectric constant κ": {"bar": "missed, with an error in a change of 37% (45% among films), against a bar of 15% and 90% for predicting no change", "least_change_taken_as_resolved": "57%"}, "Tauc gap": {"bar": "missed, with an error in a change of 23%, against a bar of 9% and 39% for predicting no change", "least_change_taken_as_resolved": "26%"}, "mean bond length": {"bar": "missed, with an error in a change of 2.7% among films, against a bar of 2% and 22% for predicting no change", "least_change_taken_as_resolved": "4%"}, "mean coordination number": {"bar": "missed, with an error in a change of 13% (15% among films), against a bar of 10% and 69% for predicting no change", "least_change_taken_as_resolved": "17%"}}}, "atoms_in_the_cell": {"Al": 25, "La": 13, "O": 61, "Si": 2}, "density_g_per_cm3": 4.49, "youngs_modulus_gpa": 121.761, "mean_coordination": 5.4, "mean_bond_length_angstrom": 2.12, "formation_energy_ev_per_atom": -3.418, "bulk_modulus_gpa": 102.383, "shear_modulus_gpa": 46.767, "failures": [], "structure_from_the_learned_potential": {"cubic_cell_side_angstrom": 10.901, "positions_angstrom": {"Al": [[1.939, 4.643, 10.485], [3.61, 6.467, 1.085], [6.164, 2.403, 6.613], [9.433, 8.677, 2.017], [0.007, 10.892, 2.776], [4.045, 0.18, 5.964], [1.972, 0.948, 4.28], [0.838, 6.255, 2.236], [7.012, 3.254, 9.465], [4.71, 5.229, 4.387], [2.85, 0.483, 1.293], [4.933, 1.727, 3.688], [10.898, 9.195, 5.085], [5.929, 0.819, 1.157], [8.361, 5.395, 7.307], [8.921, 5.701, 1.679], [5.352, 5.128, 7.297], [4.275, 9.213, 0.178], [1.433, 6.175, 5.026], [0.909, 0.805, 7.176], [10.057, 4.082, 9.786], [3.083, 7.108, 8.984], [1.299, 1.817, 9.851], [0.374, 6.026, 8.095], [6.205, 7.689, 2.253]], "La": [[7.464, 6.547, 9.962], [7.817, 6.449, 4.551], [5.418, 8.929, 7.693], [3.287, 8.812, 3.687], [0.189, 9.416, 9.829], [8.869, 0.98, 7.676], [4.254, 1.601, 9.354], [6.14, 4.108, 1.699], [2.338, 3.477, 2.397], [2.247, 3.479, 6.517], [7.375, 10.335, 3.983], [9.076, 1.575, 0.704], [9.8, 3.123, 4.663]], "O": [[5.392, 1.303, 5.452], [4.475, 0.107, 7.7], [2.201, 0.476, 10.566], [2.346, 0.782, 6.07], [4.018, 4.894, 1.644], [7.824, 2.275, 5.96], [8.809, 8.456, 0.274], [9.523, 8.055, 5.691], [9.792, 9.604, 3.588], [7.37, 10.494, 1.123], [8.948, 4.962, 5.787], [0.823, 4.642, 9.14], [7.867, 8.221, 2.874], [9.577, 5.594, 8.535], [7.692, 9.706, 6.708], [10.532, 10.041, 1.253], [3.158, 9.683, 1.471], [10.142, 6.991, 2.035], [1.067, 4.991, 1.053], [4.703, 3.486, 7.088], [2.593, 3.058, 10.639], [3.1, 5.557, 4.939], [10.867, 2.67, 10.654], [1.14, 10.315, 4.073], [6.946, 4.698, 8.044], [6.453, 1.331, 2.843], [6.72, 2.156, 0.184], [10.785, 2.2, 6.645], [5.038, 10.774, 10.834], [6.718, 8.883, 9.785], [0.696, 5.284, 3.686], [9.512, 8.488, 8.406], [8.487, 4.645, 3.0], [1.371, 7.364, 8.612], [10.806, 10.354, 6.469], [3.023, 6.032, 10.36], [0.878, 5.47, 6.532], [5.597, 9.183, 3.081], [0.213, 0.559, 8.853], [4.71, 3.502, 3.817], [7.672, 7.105, 7.182], [6.477, 1.976, 8.324], [2.11, 2.004, 8.259], [4.374, 9.353, 5.705], [5.568, 6.369, 3.32], [1.512, 2.656, 4.441], [5.886, 5.477, 5.675], [1.236, 7.885, 4.872], [3.66, 0.499, 3.995], [7.271, 6.363, 1.341], [6.204, 4.566, 10.369], [2.347, 7.124, 2.122], [9.738, 1.343, 2.963], [4.929, 7.67, 0.899], [9.179, 4.949, 0.158], [3.689, 8.648, 9.519], [4.394, 6.458, 7.96], [8.75, 2.978, 9.266], [4.234, 1.628, 1.711], [8.723, 10.775, 9.885], [1.539, 1.088, 2.341]], "Si": [[7.823, 9.673, 10.662], [8.703, 8.443, 7.033]]}}, "structure_relaxed_by_dft": {"cubic_cell_side_angstrom": 10.911, "positions_angstrom": {"Al": [[1.941, 4.651, 10.5], [3.617, 6.471, 1.087], [6.166, 2.402, 6.619], [9.441, 8.677, 2.024], [0.004, 10.9, 2.769], [4.052, 0.189, 5.962], [1.97, 0.943, 4.281], [0.841, 6.252, 2.252], [7.027, 3.27, 9.469], [4.711, 5.231, 4.393], [2.859, 0.474, 1.291], [4.93, 1.733, 3.69], [10.892, 9.207, 5.088], [5.945, 0.834, 1.161], [8.367, 5.398, 7.318], [8.937, 5.703, 1.674], [5.357, 5.14, 7.309], [4.303, 9.219, 0.18], [1.436, 6.186, 5.037], [0.912, 0.796, 7.175], [10.07, 4.093, 9.791], [3.087, 7.125, 9.001], [1.305, 1.818, 9.855], [0.369, 6.042, 8.109], [6.218, 7.672, 2.25]], "La": [[7.471, 6.554, 9.969], [7.831, 6.437, 4.558], [5.414, 8.944, 7.697], [3.287, 8.824, 3.692], [0.204, 9.422, 9.838], [8.885, 0.987, 7.682], [4.262, 1.602, 9.37], [6.15, 4.118, 1.705], [2.347, 3.466, 2.393], [2.23, 3.482, 6.52], [7.351, 10.332, 3.976], [9.091, 1.581, 0.69], [9.797, 3.125, 4.667]], "O": [[5.391, 1.315, 5.452], [4.482, 0.116, 7.699], [2.208, 0.476, 10.574], [2.345, 0.77, 6.073], [4.017, 4.896, 1.645], [7.829, 2.26, 5.962], [8.812, 8.463, 0.287], [9.513, 8.074, 5.686], [9.786, 9.623, 3.587], [7.381, 10.514, 1.133], [8.974, 4.965, 5.803], [0.822, 4.659, 9.155], [7.873, 8.213, 2.882], [9.584, 5.597, 8.545], [7.69, 9.724, 6.727], [10.553, 10.033, 1.25], [3.176, 9.684, 1.469], [10.157, 6.992, 2.039], [1.072, 4.99, 1.063], [4.699, 3.498, 7.092], [2.595, 3.059, 10.631], [3.108, 5.588, 4.944], [10.878, 2.671, 10.648], [1.122, 10.33, 4.08], [6.951, 4.702, 8.056], [6.454, 1.341, 2.849], [6.738, 2.169, 0.189], [10.799, 2.199, 6.643], [5.047, 10.794, 10.861], [6.711, 8.888, 9.812], [0.697, 5.281, 3.703], [9.527, 8.496, 8.415], [8.494, 4.64, 2.995], [1.366, 7.378, 8.647], [10.806, 10.362, 6.477], [3.019, 6.046, 10.376], [0.9, 5.488, 6.553], [5.601, 9.17, 3.078], [0.224, 0.558, 8.859], [4.694, 3.505, 3.826], [7.672, 7.112, 7.197], [6.478, 1.997, 8.335], [2.112, 2.01, 8.258], [4.397, 9.375, 5.698], [5.581, 6.351, 3.314], [1.521, 2.652, 4.441], [5.895, 5.475, 5.682], [1.218, 7.895, 4.857], [3.661, 0.5, 4.002], [7.283, 6.357, 1.341], [6.202, 4.568, 10.377], [2.348, 7.13, 2.119], [9.758, 1.359, 2.944], [4.942, 7.669, 0.901], [9.188, 4.956, 0.152], [3.701, 8.665, 9.534], [4.407, 6.476, 7.978], [8.762, 2.987, 9.272], [4.24, 1.626, 1.722], [8.717, 10.792, 9.888], [1.552, 1.075, 2.344]], "Si": [[7.831, 9.682, 10.678], [8.704, 8.453, 7.044]]}}, "run_times": ["melt and quench on the learned potential PET-MAD-S 1.6 (with VASP's single points, to correct its pressure), 6 runs (101 atoms): 7,102 to 9,101 s each on 4 vCPUs (AMD EPYC).", "r²SCAN+rVV10 relaxation in VASP, 6 runs (101 atoms): 288 to 830 s each on 16 vCPUs (AMD EPYC, Intel Xeon).", "r²SCAN response to a field in VASP, 4 runs (101 atoms): 1,281 to 3,674 s each on 16 vCPUs (AMD EPYC, Intel Xeon).", "r²SCAN response to a field in VASP (again, by damped steps, as the Born charges had missed their sum rule), 2 runs (101 atoms): 1,384 to 2,342 s each on 16 vCPUs (AMD EPYC, Intel Xeon).", "r²SCAN+rVV10 force constants in VASP, 4 runs (101 atoms): 559 to 1,288 s each on 16 vCPUs (AMD EPYC, Intel Xeon).", "r²SCAN+rVV10 elastic constants in VASP, 6 runs (101 atoms): 1,326 to 1,833 s each on 16 vCPUs (AMD EPYC, Intel Xeon).", "HSE06 levels in VASP, 4 runs (101 atoms): 164 to 417 s each on 16 vCPUs (AMD EPYC, Intel Xeon).", "r²SCAN optical spectrum in VASP, 4 runs (101 atoms): 874 to 1,149 s each on 16 vCPUs (AMD EPYC, Intel Xeon)."]}